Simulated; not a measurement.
{"formula": "K3SbO3", "space_group": "P2_13", "property": "band gap under pressure", "method": {"name": "r²SCAN, from cells of slightly less and more volume with the shape and atoms relaxed, at 0 K", "program": "dft", "known_error": "In our tests of r²SCAN on nine mostly stiff crystals without moments, the gap's dE/d ln V was on average 1.0 eV from the measured one and its dE/dP 7 meV per GPa, though a soft crystal's error per GPa can be many times that."}, "notes": ["The slopes leave out spin–orbit coupling, which can change them.", "The remaining notes are on the crystal's structure and ground state.", "The gap in r²SCAN is typically 20 to 30% too narrow, by our tests."], "values": {"gap_slope_with_pressure_meV_per_GPa": 81.0, "gap_slope_with_log_volume_eV": -1.88, "least_direct_gap_slope_with_log_volume_eV": -1.9, "hydrostatic_bulk_modulus_GPa": 23.2}, "structure": {"cell": {"a": 8.36}, "sites": [["K", "4a", 0.0238, 0.0238, 0.0238], ["K", "4a", 0.284, 0.284, 0.284], ["K", "4a", 0.7893, 0.7893, 0.7893], ["Sb", "4a", 0.5141, 0.5141, 0.5141], ["O", "12b", 0.0054, 0.2138, 0.4416]], "relaxed_in": "r²SCAN", "starting_structure": "a measured one from the Crystallography Open Database"}, "ground_state": {"method": "r²SCAN", "program": "dft", "energy_above_hull_meV_per_atom": 0, "band_gap_eV": 3.71, "band_gap_with_spin_orbit_eV": 3.7, "magnetic_order": "none"}, "notes_on_the_results": {"notes": ["With 2% less and more volume (steps of 0.02 in ln V), and the shape and atoms relaxed, the pressure changes by +0.48 and −0.44 GPa, which is a bulk modulus of 23.2 GPa.", "The r²SCAN gap changes by +37 meV when squeezed and by −38 meV when stretched, so dE/d ln V is −1.88 eV and dE/dP is 81.0 meV per GPa.", "The least direct gap changes by +38 meV when squeezed and by −38 meV when stretched, so its dE/d ln V is −1.90 eV and its dE/dP is 81.9 meV per GPa.", "The remaining notes are on the crystal's structure and ground state.", "An estimate puts this formula's other structure higher. It rests on a stored DFT result in the DFT code's r²SCAN+rVV10, shifted by a fit to the scale of the DFT code's r²SCAN. Only the shift depends on a structure that a learned potential relaxed."]}, "run_times": {"this_property": ["r²SCAN relaxation in a fixed cell, 3 runs (28 atoms, 5×5×5 k-mesh): from 28 s (3 steps) to 32 s (4 steps) on 16 vCPUs (AMD EPYC), summing to 89 s.", "r²SCAN single point with band energies, 3 runs (28 atoms, 3×3×3 k-mesh, bands at 9 k-points): 25 to 28 s each on 4 vCPUs (AMD EPYC), summing to 79 s.", "Together these used 29 vCPU-minutes."]}}